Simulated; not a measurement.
{"formula": "K3La(AsO4)2", "space_group": "P2_1", "property": "second-order optical susceptibility", "method": {"name": "r²SCAN perturbation theory to third order, for the electrons at low frequency with the ions held", "program": "The DFT code, with our own scripts for the figures over directions", "known_error": "In our tests on 17 crystals with gaps over 1.5 eV in r²SCAN, a main entry was typically 15% from the one measured with infrared light and at worst 3 times it, in NaNO₂, and small entries were far rougher."}, "notes": ["The response has local fields but no excitons, and keeps r²SCAN's own gap, which is about 4.9 eV on its k-mesh, though a mesh can miss the band edges.", "d is half of χ⁽²⁾, in Voigt's notation with x along a, y along b and z normal to both. Symmetry, and Kleinman's at low frequency, gives the entries that aren't listed, and all change sign in the inverted crystal.", "A powder's d is Kurtz and Perry's root mean square over orientations, which ignores phase matching. The largest d is a size, without its sign.", "Miller's ratio is the powder's d over the cube of the mean linear susceptibility.", "The remaining notes are on the crystal's structure and ground state.", "The gap in r²SCAN is typically 20 to 30% too narrow, by our tests."], "values": {"powder_d_pm_per_V": 0.15, "largest_d_with_pump_and_harmonic_polarised_alike_pm_per_V": 0.23, "light_polarised_for_that_d": "at θ = 43° from z and φ = 55° from x", "d_pm_per_V": {"d14": -0.14, "d23": -0.14, "d16": 0.06, "d22": 0.05}, "refractive_indices_for_light_polarised": {"at θ = 87° from z and φ = 180° from x": 1.666, "along b": 1.714, "at θ = 3° from z and φ = 0° from x": 1.716}, "miller_ratio_pm_per_V": 0.022}, "structure": {"cell": {"a": 7.618, "b": 5.882, "c": 9.946, "beta": 91.35}, "sites": [["K", "2a", 0.0088, 0, 0.1928], ["K", "2a", 0.1408, 0.5113, 0.407], ["K", "2a", 0.3062, 0.9878, 0.9171], ["La", "2a", 0.4908, 0.484, 0.7089], ["As", "2a", 0.2557, 0.4871, 0.0841], ["As", "2a", 0.301, 0.0143, 0.574], ["O", "2a", 0.0382, 0.4733, 0.0994], ["O", "2a", 0.2095, 0.9923, 0.4178], ["O", "2a", 0.2216, 0.2439, 0.6557], ["O", "2a", 0.2618, 0.7775, 0.6645], ["O", "2a", 0.318, 0.4828, 0.9217], ["O", "2a", 0.3335, 0.7299, 0.1562], ["O", "2a", 0.3504, 0.2623, 0.1649], ["O", "2a", 0.4831, 0.5706, 0.4489]], "relaxed_in": "r²SCAN", "starting_structure": "a calculated one from the Materials Project"}, "ground_state": {"method": "r²SCAN", "program": "dft", "energy_above_hull_meV_per_atom": 0, "magnetic_order": "none"}, "run_times": {"this_property": ["r²SCAN DFPT Raman tensors and χ⁽²⁾ with their ground state (28 atoms, 12 k-points, 24-point k-mesh for the density and further k-points of its own for the field's response): 1.8 min on 16 vCPUs (AMD EPYC)."]}}